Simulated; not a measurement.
{"formula": "Ni2N", "space_group": "P4/mmm", "property": "orbital make-up of the electronic states", "method": {"name": "r²SCAN, with Löwdin's projections of the states", "program": "our DFT code", "known_error": "In our tests on 61 crystals, our DFT code and VASP agreed within 0.05 eV on a centre and 1 point on a share nine times in ten, but another choice of orbitals often changes a share by 10 to 60% of itself, and typically moves a centre by 0.1 eV, or by 0.3 for an early metal's d and 0.7 for a metal's p."}, "notes": ["Our DFT code projects the states on free atoms' orbitals, made orthogonal by Löwdin's method, and our own script averages over energy, so counts and shares are approximate.", "A shell's centre is the mean energy of the middle 80% of its filled states, over all its element's atoms, and its marks are the means around their 10% and 90% points. Its count includes its share of the bonds, so a formally empty shell has one too.", "What a shell has below the lowest energy that is counted, as in the 2s bands of N, O and F, is left out, so its count can be short.", "Energies are from the Fermi level, and states are counted down to −12 eV. A shell may have gaps between its marks, so its centre is a mean and needn't be a level. Weight in a distant band can pull a mark far out, and the centre too.", "Densities of states are of both spins, and are converged to about 5%, except beside narrow peaks and in dips. Those at the Fermi level are averaged over about 0.1 eV, so beside a steep edge they take in its tail.", "The rest of the states lies in shells that aren't named, such as most elements' outer s, or in no orbital, as between the atoms. Most metals' empty p shells aren't projected on, so their neighbours' counts and shares take in part of that weight."], "structure": {"cell": {"a": 2.778, "c": 3.628}, "sites": [["Ni", "1a", 0, 0, 0], ["Ni", "1d", 0.5, 0.5, 0.5], ["N", "1b", 0, 0, 0.5]], "relaxed_in": "r²SCAN", "starting_structure": "a calculated one from the Open Quantum Materials Database"}, "values": {"filled_shells": {"Ni 3d": {"electrons_per_atom": 8.6, "centre_eV": -2.1, "lower_mark_eV": -5.0, "upper_mark_eV": -0.7}, "N 2p": {"electrons_per_atom": 4.3, "centre_eV": -6.28, "lower_mark_eV": -8.2, "upper_mark_eV": -2.0}}, "states_at_the_fermi_level_per_eV_per_atom": 0.66, "mean_states_per_eV_per_atom_in_ranges_from_the_fermi_level": {"−1.5 to 0 eV": 1.37, "−0.3 to 0 eV": 0.66, "0 to 0.3 eV": 0.71, "0 to 1.5 eV": 0.51}, "shares_at_the_fermi_level_percent": {"Ni 3d": 71, "N 2p": 23, "the rest": 6}, "states_at_the_fermi_level_per_eV_per_atom_of_its_element": {"Ni 3d": 0.71, "N 2p": 0.47}}, "ground_state": {"method": "r²SCAN", "program": "our DFT code", "energy_above_hull_meV_per_atom": 95, "magnetic_order": "none"}, "notes_on_the_results": {"notes": ["Within 1.5 eV of the Fermi level the density of states, per eV and atom and averaged over about 0.1 eV, is highest (2.26) at the lower end of that range. Within 1.5 eV of the Fermi level it is lowest (0.28) at the upper end of that range."]}, "run_times": {"this_property": ["Our DFT code, r²SCAN single point with density of states (3 atoms, 1,690 k-points, 10,368-point k-mesh for the density of states): 16 s on 4 vCPUs (AMD EPYC)."]}}